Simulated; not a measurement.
{"material": "amorphous SiO₂/largely crystalline HfO₂ with an oxide layer of 50% U and 50% Zr", "family": "dipole layers between amorphous silica and largely crystalline hafnia", "design": {"dopant": "U", "codopant": "Zr", "share": 50}, "added_cations_1e14_per_cm2": {"U": 3.63, "Zr": 3.63}, "method": "Learned potentials made this structure. NEP89 quenched the two films, and PET-MAD relaxed them, and then, with every mass set to 25 u, melted the middle of the stack at 5000 K, held it at 3200 K for 4.5 ps, cooled it to 1400 K in 9 ps and then to 100 K, and relaxed it. r²SCAN at 500 eV (PAW, Γ point, dipole correction) then relaxed it for up to 12 steps, towards 0.12 eV/Å. Atoms tagged 0 stayed where the potentials put them, and those tagged 2 moved as one body. The undoped stacks' and crystalline oxides' values were calculated beforehand in the DFT code, with the same PAW files. A threshold shift is the vacuum step of a blank, which is the same stack with a layer of HfO₂, less this stack's.", "check_against_measurements": "This method missed its check: for six elements, differences between mean shifts were 0.32 V off, where 0.25 was allowed and predicting no change gives 0.44. That supports a large change's direction, and not its size. The other quantities are unchecked. No measured shift was compared for U. No measured shift was compared for Zr.", "limits": "There is no silicon channel, gate metal or fixed charge, and the layer was put at the interface by hand. The potentials have no explicit long-range electrostatics. PET-MAD's energies favour large dipoles more than r²SCAN's do, so it probably exaggerates differences between layers. The slab's free faces can set its gap. The melt's height is fixed by an assumed volume for each oxide, which the added thickness mostly repeats.", "note": "This is one small glass. Its step scatters from glass to glass by 0.6 to 1.2 V, depending on the layer, so only the mean of many is a prediction. A state's shares are as the DFT code divides it among the atoms, and another division would give other shares.", "zero_of_the_shifts": "The blank only adds HfO₂ to HfO₂, which should shift nothing, yet its vacuum step lies 0.26 ± 0.05 V from that of the stack with no layer, for an unknown cause. So the zero of these shifts is unsure by about that much, and those from the blank were mostly more negative than the measured ones. This layer's mean shift is negative from the blank and positive from the stack with no layer, so the calculation doesn't show which way it moves a threshold.", "threshold_shift_of_all_cells_V": {"mean": -0.184, "standard_error": 0.067, "cells": 123, "mean_from_the_stack_with_no_layer": 0.084}, "r2SCAN": {"vacuum_step_hafnia_less_silica_eV": -0.941, "slab_gap_eV": 0.995, "highest_filled_state_shares": {"Si": 0.0, "O": 0.95, "Hf": 0.04, "U": 0.0, "Zr": 0.0}, "lowest_empty_state_shares": {"Si": 0.0, "O": 0.12, "Hf": 0.0, "U": 0.88, "Zr": 0.0}, "threshold_shift_V": -1.08, "largest_force_left_eV_per_angstrom": 0.094, "dopants": {"U": {"effective_coordination_number": 3.85, "oxygen_bond_angstrom": 1.968, "share_of_its_oxygens_on_Si": 0.35, "share_of_its_oxygens_on_Hf": 0.18}, "Zr": {"effective_coordination_number": 4.84, "oxygen_bond_angstrom": 2.059, "share_of_its_oxygens_on_Si": 0.27, "share_of_its_oxygens_on_Hf": 0.55}}, "Si_O_Si_bridges": 41, "oxygens_on_one_Si": 14, "O_O_bonds": 0}, "structure_from_the_learned_potentials": {"cell_angstrom": [10.5, 10.5, 30.0], "elements": "Si O O Si O O Si O O O O O O O O O O O Si Si O Si O O O O Si Si O O Si O O Si Si O Si O Si Si O O O O Si Si O O O O O O O Si Si O O O Si Si Si O O Si O O O Si O O O Si O Hf Hf O Hf O O O Hf O O Hf O O O O O O Hf Hf Hf O O O O Hf O Hf Hf O O Hf Hf O O Hf O Hf Hf O Hf O Hf O Hf O O O O O Hf O O Hf O O O Hf O O O O O O O O O O O Hf O Hf O O U Zr O O U O U O O O Zr O O O O O O U O O O Zr O Zr O O", "tags": "1101100101110010011011110110010001000101000001111001001000110110100010101112221221122122211212112222111212211222211211112211221211212112212211121111111111111111111111111111", "positions_angstrom": [[2.616, 0.027, 10.892], [3.212, 6.604, 9.901], [6.627, 9.704, 5.437], [10.348, 2.642, 12.446], [7.749, 8.278, 12.637], [6.718, 4.893, 7.631], [4.509, 2.993, 8.344], [5.886, 2.916, 9.187], [7.6, 8.615, 7.729], [1.304, 2.183, 13.064], [4.49, 6.195, 14.342], [2.756, 10.148, 12.439], [5.556, 5.339, 5.294], [1.045, 4.351, 5.954], [3.853, 9.935, 9.971], [8.348, 3.036, 8.294], [1.243, 9.675, 5.568], [7.431, 4.708, 10.216], [8.717, 5.685, 10.205], [0.204, 8.68, 6.344], [0.739, 7.388, 10.082], [6.017, 3.767, 15.904], [7.318, 3.108, 12.312], [9.244, 9.212, 9.906], [4.457, 6.346, 7.413], [5.581, 3.802, 14.306], [1.814, 6.332, 10.742], [7.862, 9.688, 6.514], [9.864, 2.401, 6.257], [9.871, 4.885, 9.443], [4.021, 10.445, 8.454], [7.293, 3.114, 5.846], [2.915, 6.08, 5.32], [0.484, 3.762, 9.738], [3.371, 5.82, 8.476], [4.822, 3.277, 6.764], [7.117, 3.914, 8.874], [5.293, 9.127, 12.552], [1.555, 5.878, 6.21], [5.332, 5.191, 13.421], [3.652, 4.265, 8.893], [3.831, 10.454, 5.333], [1.917, 5.953, 7.791], [3.85, 1.557, 8.543], [6.113, 4.17, 6.292], [8.099, 6.745, 12.928], [6.693, 8.77, 10.258], [7.294, 0.24, 11.908], [5.794, 1.498, 18.812], [1.891, 1.73, 6.186], [5.171, 9.845, 7.472], [1.69, 6.51, 12.332], [8.015, 0.734, 7.002], [0.844, 2.901, 6.691], [6.72, 9.236, 11.829], [9.223, 9.119, 5.836], [2.683, 10.059, 7.618], [0.941, 3.118, 8.304], [0.299, 8.866, 9.566], [7.944, 8.438, 9.293], [2.395, 0.167, 6.131], [1.594, 4.689, 10.512], [2.68, 9.329, 18.937], [8.362, 2.306, 6.823], [1.226, 10.005, 10.248], [4.749, 7.971, 5.414], [0.517, 7.113, 5.953], [4.431, 6.442, 5.799], [8.325, 6.89, 9.256], [0.293, 8.938, 7.951], [10.446, 2.639, 10.804], [5.069, 9.499, 5.873], [7.776, 0.129, 20.548], [1.512, 2.326, 20.529], [6.685, 1.99, 20.576], [3.9, 9.145, 22.887], [5.017, 7.396, 23.176], [6.382, 0.394, 24.648], [2.452, 7.307, 20.435], [3.898, 5.65, 22.887], [5.015, 0.395, 23.173], [1.514, 6.784, 15.313], [5.221, 0.385, 21.065], [7.681, 9.139, 24.276], [3.9, 2.148, 22.885], [8.328, 2.452, 19.706], [9.15, 5.642, 22.888], [6.426, 2.14, 22.69], [8.825, 0.389, 24.698], [9.289, 6.917, 17.178], [9.207, 7.404, 19.352], [2.432, 9.144, 24.28], [3.907, 7.601, 19.011], [3.576, 3.897, 24.7], [4.986, 1.526, 12.603], [3.194, 2.198, 19.015], [8.825, 3.888, 24.697], [5.014, 3.898, 23.173], [8.83, 7.391, 24.704], [7.677, 2.139, 24.274], [3.935, 0.384, 19.44], [10.241, 9.171, 19.16], [10.494, 0.423, 21.07], [2.429, 2.146, 24.276], [3.557, 7.202, 15.742], [1.133, 3.896, 24.649], [9.151, 9.139, 22.887], [1.297, 9.192, 20.506], [6.732, 5.877, 13.01], [10.269, 7.391, 23.179], [10.265, 3.891, 23.174], [1.18, 9.134, 22.696], [7.68, 5.64, 24.276], [4.73, 5.638, 19.149], [6.633, 9.009, 20.478], [3.581, 7.398, 24.706], [1.204, 5.64, 20.656], [10.479, 7.425, 21.076], [9.292, 1.701, 13.224], [3.304, 1.751, 14.458], [6.428, 9.137, 22.692], [6.388, 7.391, 24.65], [0.676, 5.935, 16.996], [10.284, 4.166, 12.954], [6.383, 3.894, 24.648], [2.429, 5.646, 24.279], [4.58, 0.441, 16.795], [1.176, 2.139, 22.692], [2.372, 4.234, 14.286], [3.559, 4.08, 18.432], [6.427, 5.641, 22.691], [6.904, 5.074, 16.154], [1.178, 5.64, 22.694], [0.162, 3.883, 21.123], [3.554, 9.005, 15.127], [3.575, 0.397, 24.698], [9.149, 2.138, 22.884], [6.406, 0.226, 14.591], [1.138, 7.39, 24.655], [1.134, 0.396, 24.649], [2.487, 0.46, 20.843], [6.305, 5.733, 20.506], [5.169, 7.435, 20.926], [10.265, 0.39, 23.174], [0.088, 4.589, 15.606], [8.176, 0.43, 17.439], [3.352, 2.746, 12.561], [0.432, 5.837, 13.785], [5.194, 7.393, 17.028], [7.768, 7.341, 20.866], [7.118, 1.7, 13.388], [2.644, 6.742, 17.608], [6.372, 0.473, 17.022], [0.746, 1.575, 16.188], [7.532, 8.407, 18.578], [9.132, 6.666, 14.152], [9.411, 0.79, 19.342], [1.945, 4.226, 17.277], [2.548, 4.222, 20.251], [9.03, 6.187, 11.695], [4.432, 4.534, 12.217], [0.468, 1.917, 18.964], [7.544, 5.731, 18.916], [1.546, 2.94, 15.392], [5.728, 3.825, 20.952], [0.152, 5.895, 18.989], [6.848, 2.375, 15.947], [7.206, 6.707, 17.23], [4.718, 3.715, 16.847], [4.214, 10.244, 13.778], [5.204, 9.276, 19.006], [2.748, 1.68, 10.89]]}, "structure_after_r2SCAN": {"cell_angstrom": [10.5, 10.5, 30.0], "elements": "Si O O Si O O Si O O O O O O O O O O O Si Si O Si O O O O Si Si O O Si O O Si Si O Si O Si Si O O O O Si Si O O O O O O O Si Si O O O Si Si Si O O Si O O O Si O O O Si O Hf Hf O Hf O O O Hf O O Hf O O O O O O Hf Hf Hf O O O O Hf O Hf Hf O O Hf Hf O O Hf O Hf Hf O Hf O Hf O Hf O O O O O Hf O O Hf O O O Hf O O O O O O O O O O O Hf O Hf O O U Zr O O U O U O O O Zr O O O O O O U O O O Zr O Zr O O", "tags": "1101100101110010011011110110010001000101000001111001001000110110100010101112221221122122211212112222111212211222211211112211221211212112212211121111111111111111111111111111", "positions_angstrom": [[2.686, 0.019, 10.915], [3.243, 6.623, 9.893], [6.627, 9.704, 5.437], [10.461, 2.694, 12.464], [7.881, 8.187, 12.606], [6.718, 4.893, 7.631], [4.509, 2.993, 8.344], [5.883, 2.924, 9.195], [7.6, 8.615, 7.729], [1.415, 2.138, 13.048], [4.771, 6.019, 14.453], [2.918, 10.25, 12.485], [5.556, 5.339, 5.294], [1.045, 4.351, 5.954], [3.892, 9.926, 9.973], [8.348, 3.036, 8.294], [1.243, 9.675, 5.568], [7.453, 4.718, 10.204], [8.75, 5.679, 10.168], [0.204, 8.68, 6.344], [0.766, 7.417, 10.103], [6.543, 3.718, 15.996], [7.451, 3.027, 12.231], [9.274, 9.243, 9.902], [4.457, 6.346, 7.413], [6.022, 3.692, 14.404], [1.851, 6.367, 10.74], [7.862, 9.688, 6.514], [9.864, 2.401, 6.257], [9.88, 4.897, 9.357], [4.021, 10.445, 8.454], [7.293, 3.114, 5.846], [2.915, 6.08, 5.32], [0.501, 3.805, 9.714], [3.371, 5.82, 8.476], [4.822, 3.277, 6.764], [7.117, 3.914, 8.874], [5.417, 9.042, 12.611], [1.555, 5.878, 6.21], [5.615, 5.036, 13.514], [3.652, 4.265, 8.893], [3.831, 10.454, 5.333], [1.917, 5.953, 7.791], [3.85, 1.557, 8.543], [6.113, 4.17, 6.292], [8.308, 6.675, 12.918], [6.738, 8.805, 10.277], [7.42, 0.174, 12.014], [6.364, 1.474, 18.809], [1.891, 1.73, 6.186], [5.171, 9.845, 7.472], [1.814, 6.539, 12.339], [8.015, 0.734, 7.002], [0.844, 2.901, 6.691], [6.834, 9.171, 11.862], [9.223, 9.119, 5.836], [2.683, 10.059, 7.618], [0.941, 3.118, 8.304], [0.329, 8.888, 9.569], [7.971, 8.466, 9.29], [2.395, 0.167, 6.131], [1.588, 4.745, 10.495], [3.213, 9.31, 18.95], [8.362, 2.306, 6.823], [1.28, 9.995, 10.303], [4.749, 7.971, 5.414], [0.517, 7.113, 5.953], [4.431, 6.442, 5.799], [8.348, 6.919, 9.283], [0.293, 8.938, 7.951], [10.485, 2.714, 10.829], [5.069, 9.499, 5.873], [8.332, 0.12, 20.549], [2.062, 2.344, 20.552], [7.245, 1.988, 20.61], [4.48, 9.151, 22.916], [5.597, 7.403, 23.205], [6.962, 0.4, 24.678], [2.985, 7.31, 20.461], [4.478, 5.656, 22.917], [5.595, 0.402, 23.203], [1.9, 6.714, 15.39], [5.776, 0.393, 21.067], [8.261, 9.145, 24.306], [4.48, 2.154, 22.915], [8.876, 2.459, 19.71], [9.73, 5.649, 22.917], [7.006, 2.146, 22.719], [9.405, 0.396, 24.728], [9.789, 6.907, 17.195], [9.728, 7.432, 19.371], [3.012, 9.15, 24.31], [4.453, 7.588, 19.095], [4.156, 3.903, 24.729], [5.114, 1.527, 12.597], [3.76, 2.253, 19.055], [9.405, 3.894, 24.727], [5.595, 3.904, 23.203], [9.41, 7.397, 24.734], [8.257, 2.145, 24.304], [4.452, 0.404, 19.442], [10.77, 9.18, 19.169], [11.044, 0.439, 21.076], [3.009, 2.152, 24.305], [3.981, 7.114, 15.85], [1.713, 3.902, 24.679], [9.732, 9.145, 22.916], [1.829, 9.209, 20.53], [6.968, 5.776, 13.063], [10.849, 7.397, 23.208], [10.845, 3.897, 23.204], [1.76, 9.14, 22.726], [8.26, 5.646, 24.306], [5.261, 5.637, 19.19], [7.163, 9.026, 20.515], [4.161, 7.404, 24.736], [1.712, 5.657, 20.706], [11.019, 7.449, 21.094], [9.424, 1.733, 13.241], [3.443, 1.685, 14.503], [7.008, 9.143, 22.722], [6.968, 7.397, 24.679], [1.112, 5.857, 17.081], [10.484, 4.177, 13.07], [6.963, 3.9, 24.677], [3.009, 5.652, 24.309], [5.024, 0.406, 16.935], [1.756, 2.146, 22.721], [2.546, 4.119, 14.257], [4.0, 4.156, 18.413], [7.007, 5.647, 22.721], [7.436, 5.031, 16.151], [1.758, 5.646, 22.723], [0.718, 3.883, 21.148], [3.837, 8.93, 15.21], [4.156, 0.403, 24.728], [9.729, 2.144, 22.913], [6.498, 0.242, 14.608], [1.718, 7.396, 24.684], [1.714, 0.402, 24.679], [3.032, 0.462, 20.851], [6.842, 5.723, 20.528], [5.709, 7.449, 20.932], [10.846, 0.396, 23.204], [0.339, 4.587, 15.701], [8.64, 0.393, 17.478], [3.449, 2.608, 12.626], [0.709, 5.858, 13.884], [5.658, 7.378, 17.019], [8.306, 7.353, 20.873], [7.281, 1.7, 13.409], [3.177, 6.504, 17.699], [6.834, 0.383, 17.101], [0.768, 1.537, 16.179], [8.027, 8.378, 18.566], [9.386, 6.678, 14.115], [9.95, 0.801, 19.348], [2.336, 4.077, 17.2], [3.058, 4.274, 20.231], [9.158, 6.092, 11.658], [4.645, 4.342, 12.382], [1.029, 1.911, 18.979], [8.05, 5.708, 18.922], [1.645, 2.888, 15.442], [6.306, 3.818, 20.972], [0.626, 5.881, 19.044], [7.322, 2.29, 16.008], [7.714, 6.683, 17.254], [5.263, 3.726, 16.95], [4.416, 10.173, 13.865], [5.743, 9.29, 19.019], [2.828, 1.683, 10.896]]}, "run_times": ["melt and quench of 2 cells with the learned potential PET-MAD, 64 runs (172 atoms): 4,223 to 6,069 s each on 4 vCPUs (AMD EPYC).", "r²SCAN relaxation, 127 runs (172 atoms): 439 to 5,403 s each on 16 vCPUs (AMD EPYC, Intel Xeon).", "HSE06 single point, 4 runs (172 atoms): 706 to 1,193 s each on 16 vCPUs (AMD EPYC, Intel Xeon)."]}